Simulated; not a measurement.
{"formula": "MgIn4GeSe8", "space_group": "R3m", "property": "band gap", "method": {"name": "HSE06, without phonons or spin–orbit coupling, but for the values that name the coupling", "program": "dft", "known_error": "In our tests HSE06 closed several narrow gaps, of up to 0.3 eV, and an optical one of 0.75 eV. A zero can also be false where the real crystal has a lower symmetry."}, "notes": ["The calculation keeps the crystal's symmetry, so it could miss a gap that needs orbitals or charges to order, or atoms to pair.", "The change that spin–orbit coupling makes to the gap is from HSE06 made self-consistent with it."], "structure": {"cell": {"a": 8.076, "c": 19.335}, "sites": [["Mg", "3a", 0, 0, 0], ["In", "3a", 0, 0, 0.2367], ["In", "9b", 0.1701, 0.8299, 0.4534], ["Ge", "3a", 0, 0, 0.6272], ["Se", "3a", 0, 0, 0.3763], ["Se", "3a", 0, 0, 0.866], ["Se", "9b", 0.1592, 0.8408, 0.7086], ["Se", "9b", 0.179, 0.821, 0.2022]], "relaxed_in": "r²SCAN+rVV10", "starting_structure": "a calculated one from the Alexandria database"}, "values": {"band_gap_eV": 0.0, "band_gap_with_spin_orbit_eV": 0.0}, "ground_state": {"method": "r²SCAN+rVV10", "program": "dft", "energy_above_hull_meV_per_atom": 54, "band_gap_eV": 0.0, "magnetic_order": "none"}, "notes_on_the_results": {"notes": ["The valence and conduction bands overlap, by at least 0.15 eV.", "With the coupling, the valence and conduction bands overlap, by at least 0.16 eV."]}, "run_times": {"this_property": ["HSE06 single point with band energies (14 atoms, 50 k-points, bands at 3 k-points): 65 s on 16 vCPUs (AMD EPYC).", "r²SCAN+SOC single point with band energies (14 atoms, 80 k-points, with a search for the band edges over many further k-points): 27 s on 16 vCPUs (AMD EPYC).", "HSE06+SOC single point with band energies (14 atoms, 50 k-points, bands at 2 k-points): 7.8 min on 32 vCPUs (AMD EPYC).", "r²SCAN single point (14 atoms, 3×3×3 k-mesh): 9 s on 4 vCPUs (AMD EPYC).", "r²SCAN single point (14 atoms, 7×7×7 k-mesh): 17 s on 16 vCPUs (AMD EPYC).", "r²SCAN single point with band energies, 2 runs (14 atoms, 5×5×5 k-mesh): 16 s (bands at 91 k-points) and 32 s (bands at 248 k-points) on 16 vCPUs (AMD EPYC).", "r²SCAN single point with band energies, 2 runs (14 atoms, 5×5×5 k-mesh): 28 s (bands at 15 k-points) and 30 s (bands at 18 k-points) on 4 vCPUs (AMD EPYC).", "Together these used 4.9 vCPU-hours."]}}